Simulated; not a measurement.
{"title": "On β-ZrF₄(100), one Zr atom takes 2 OiPr in exchange for the surface's halide", "sort": "ligand exchange", "process": "A model of a step in thermal atomic layer etching. Materials and reagents are varied systematically, so this pair needn't be a known or workable etch.", "surface": "β-ZrF₄(100). The reacting atom is one of the top Zr atoms, chosen for its low coordination. It starts with 6 F as neighbours, of which 1 F is terminal.", "notation": "Each energy is that of its equation's right side less the left, so it's negative where energy is released. What isn't in square brackets is a gas. OiPr is isopropoxide.", "series": [{"series": "On fluorides and fluorinated surfaces, a metal atom takes 2 OiPr in exchange for the surface's halide", "what_changes": "the surface", "here": "β-ZrF₄(100)"}, {"series": "On β-ZrF₄(100), one Zr atom takes 2 of an anionic ligand in exchange for the surface's halide", "what_changes": "the ligand", "here": "OiPr"}, {"series": "On β-ZrF₄(100), one Zr atom takes one OiPr after another", "what_changes": "their number", "here": 2}], "method": {"slab": "The slab was cut from the crystal, at r²SCAN+rVV10's lattice, as a stoichiometric and nonpolar one whose ending the learned potential PET-MAD chose. Both its sides were relaxed in r²SCAN+rVV10 before its lowest atoms were held. For this record DFT relaxed all but the 54 held atoms of the slab's 160 (Zr₃₂F₁₂₈), in a periodic cell of 12.59 by 12.59 Å at 75° (1.54 nm²) that is 32.5 Å high.", "dft": "Plane-wave PAW DFT in our DFT code, with a cutoff of 570 eV (around which the plane waves fade out), the Γ point alone, Gaussian smearing of 0.02 eV and a dipole correction. Each gas is one molecule in a box, at the same cutoff. Structures were converged on r²SCAN+rVV10's own forces, to 0.03 eV/Å unless a doubt says otherwise, by our optimiser, in which a learned potential only chooses the next point. Each energy is then a single point with a search for lower electronic states, magnetic ones included. The values in HSE06-D3(BJ), rev-vdW-DF2, RPBE and ωB97M-V are such single points on r²SCAN+rVV10's structures, and not those methods' own minima or saddles. RPBE has no dispersion term, so can put a state that dispersion binds, as it does a large adsorbed molecule, far too high.", "search": "Each changed surface was searched with the potential PET-MAD-S 1.6, learned from r²SCAN without spin, with D3(BJ) added, in 144 to 480 relaxations from random starts, short hot dynamics, ligands placed anew and hops of anions. Only forms in which every ligand is whole and bonded to the reacting atom, and no other metal atom has moved by over 1.6 Å, were counted. Those counts include a deeper search, from new starts and with more moves of anions, for the surface with 2 OiPr on its Zr atom and 2 F fewer and the surface without its Zr atom and 4 F. The vacancy was also searched without the limit on moves, which gained 0.1 eV at most. Molecules' shapes and spins were searched with the learned potential OrbMol-v2. DFT relaxed the lowest one or few of each, and its own lowest is given. A lower form may exist.", "crystal": "The bulk crystal is ZrF₄ in the space group C2/c, relaxed in r²SCAN+rVV10, with a 3×3×4 mesh of k-points."}, "known_errors": ["This sort missed our check against the temperatures at which chlorosilanes and TiCl₄ begin to etch fluoride powders, which tests only an order. Over 17 cases, the energy of an atom's whole removal from one flat face in r²SCAN+rVV10 put 28 of 38 like pairs (74%) in the measured order, where the mark was 75% and chance gives 50%. Those cases rest on seven slabs, and no other ligand or sort of surface was tested.", "A search with twice the effort and another seed led DFT to a form of one of the changed surfaces over 0.1 eV lower in 11 of 46 repeated cases (by up to 1.33 eV). Those repeats were made without any deeper search. On halides, slabs with 1.5 to 2.1 times the atoms changed 12 cases' energies by 0.076 eV on average (2.1% of their mean size), and by at most 0.22. VASP, on the same structures and where it found the same total moments, changed 26 cases' energies by 0.035 eV on average (1.3% of their mean size), and by at most 0.18. A finer k-mesh changed 24 cases' energies by 0.007 eV on average (0.2% of their mean size), and by at most 0.08.", "With two or more ligands on the atom, one search alone can miss a far lower form. ", "Molecules and crystals passed our check of the changes between like cases, against measured or tabulated enthalpies, which include the vibrations that these energies lack. r²SCAN+rVV10's mean errors, with their shares of the enthalpies' mean size, were 0.17 eV (5%) for 19 sublimations of halides, 0.10 eV (9%) for 13 gaseous dimers and adducts, 0.31 eV (33%) for 9 gas reactions that each exchange two to four F for Cl (half of it from InF₃ alone) and 0.33 eV (35%) for 4 reactions that form gaseous acetylacetonates. In the first two groups its values mostly lie above the enthalpies. On r²SCAN+rVV10's structures the four shares were 4, 8, 50 and 52% in HSE06-D3(BJ); 11, 10, 39 and 46% in rev-vdW-DF2; 43, 42, 41 and 53% in RPBE; 4, 5, 35 and 24% in ωB97M-V.", "Energies are electronic ones, extrapolated to no smearing, with no zero-point, thermal or entropy terms and no spin–orbit coupling. They hold for this slab and coverage, and the slab's size wasn't varied for this case.", "These are differences between minima. No barrier was calculated, nor any decomposition of the ligands, and each gas is the one written molecule, though some would condense or form larger ones."], "values": [{"quantity": "energy to take up the last ligand from its acid", "definition": "[the surface with 1 OiPr on its Zr atom and 1 F fewer] + iPrOH → [the surface with 2 OiPr on its Zr atom and 2 F fewer] + HF", "eV": {"r²SCAN+rVV10": 0.15, "HSE06-D3(BJ)": 0.14, "rev-vdW-DF2": 0.2, "RPBE": 1.0, "ωB97M-V": 0.13}, "agreement": "The 4 methods with dispersion agree on the sign, and span 0.07 eV, or 47% of r²SCAN+rVV10's value. RPBE, without dispersion, has the same sign as r²SCAN+rVV10."}, {"quantity": "energy for the atom to leave with its ligands", "definition": "[the surface with 2 OiPr on its Zr atom and 2 F fewer] → [the surface without its Zr atom and 4 F] + ZrF₂(OiPr)₂", "eV": {"r²SCAN+rVV10": 4.26, "HSE06-D3(BJ)": 3.86, "rev-vdW-DF2": 3.28, "RPBE": 0.44, "ωB97M-V": 4.28}, "agreement": "The 4 methods with dispersion agree on the sign, and span 1.00 eV, or 23% of r²SCAN+rVV10's value. RPBE, without dispersion, has the same sign as r²SCAN+rVV10."}, {"quantity": "energy for the atom to leave as its plain halide", "definition": "[the starting surface] → [the surface without its Zr atom and 4 F] + ZrF₄", "eV": {"r²SCAN+rVV10": 3.45, "HSE06-D3(BJ)": 3.1, "rev-vdW-DF2": 2.56, "RPBE": 0.65, "ωB97M-V": 3.49}, "agreement": "The 4 methods with dispersion agree on the sign, and span 0.93 eV, or 27% of r²SCAN+rVV10's value. RPBE, without dispersion, has the same sign as r²SCAN+rVV10."}, {"quantity": "energy of the whole removal from this site", "definition": "[the starting surface] + 2 iPrOH → [the surface without its Zr atom and 4 F] + ZrF₂(OiPr)₂ + 2 HF", "eV": {"r²SCAN+rVV10": 4.23, "HSE06-D3(BJ)": 3.74, "rev-vdW-DF2": 3.28, "RPBE": 1.59, "ωB97M-V": 4.21}, "agreement": "The 4 methods with dispersion agree on the sign, and span 0.95 eV, or 22% of r²SCAN+rVV10's value. RPBE, without dispersion, has the same sign as r²SCAN+rVV10."}, {"quantity": "energy of the whole removal from the bulk crystal", "definition": "[one Zr atom's share of the bulk crystal] + 2 iPrOH → ZrF₂(OiPr)₂ + 2 HF", "eV": {"r²SCAN+rVV10": 3.37, "HSE06-D3(BJ)": 2.93, "rev-vdW-DF2": 2.61, "RPBE": 1.32, "ωB97M-V": 3.34}, "agreement": "The 4 methods with dispersion agree on the sign, and span 0.76 eV, or 23% of r²SCAN+rVV10's value. RPBE, without dispersion, has the same sign as r²SCAN+rVV10."}], "notes": ["In the search for the surface with 2 OiPr on its Zr atom and 2 F fewer, the learned potential met a form 0.13 eV below its own lowest, in which a ligand was no longer bonded to the reacting atom, and which DFT didn't calculate. That form was passed over, so the state may be metastable."], "states": {"about": "All of these are r²SCAN+rVV10's, unless a key names another method. An atom's number is its place in the cell, and a bonded neighbour is any atom within about 1.3 times the sum of the covalent radii. A slab's gap and edges are those of the whole thin slab at its k-points, surface states and underside included, so they aren't the material's own. Where a molecule has no bound empty level, its LUMO is a state of its box. The dipole is the whole cell's, and is positive where its positive end is on top. Numbers differ from state to state. Positions are those of the reacting atom, its ligands and their bonded neighbours, or of the atoms around a vacancy, with the vacuum along +z.", "each": [{"state": "the starting surface", "formula": "Zr₃₂F₁₂₈", "bonded_neighbours_Å": {"Zr25": "F143 1.87, F133 2.02, F110 2.03, F119 2.04, F124 2.05, F116 2.12"}, "bonds_that_tie_it_to_the_surface_Å": {"Zr25": [2.02, 2.03, 2.04, 2.05, 2.12]}, "bader_charges_e": {"Zr25": 2.88}, "gap_eV": {"r²SCAN+rVV10": 5.56, "HSE06-D3(BJ)": 7.06}, "band_edges_from_the_vacuum_eV": {"r²SCAN+rVV10": {"highest_filled": -10.82, "lowest_empty": -5.26}, "HSE06-D3(BJ)": {"highest_filled": -11.98, "lowest_empty": -4.92}}, "dipole_e_Å": 0.01, "positions_Å": "Zr25 15.18 11.83 17.91; F110 17.09 11.22 18.23; F116 15.98 12.85 16.23; F119 13.26 11.81 17.20; F124 15.23 10.32 16.52; F133 14.82 13.74 18.44; F143 14.66 11.03 19.52"}, {"state": "the surface with 1 OiPr on its Zr atom and 1 F fewer", "formula": "Zr₃₂C₃H₇OF₁₂₇", "other_starts_relaxed_by_dft_lie_higher_by_eV": [0.0, 0.01, 0.45], "bonded_neighbours_Å": {"Zr25": "O160 1.86, F142 2.05, F110 2.06, F119 2.06, F124 2.07, F116 2.17"}, "bonds_that_tie_it_to_the_surface_Å": {"Zr25": [2.05, 2.06, 2.06, 2.07, 2.17]}, "ligands'_bonds_to_metal_atoms_Å": ["OiPr: O160–Zr25 1.86"], "rise_from_its_starting_place_Å": 0.03, "bader_charges_e": {"Zr25": 2.8, "O160": -1.15, "sum over the ligands": -0.46}, "gap_eV": {"r²SCAN+rVV10": 3.6, "HSE06-D3(BJ)": 4.7}, "dipole_e_Å": 0.54}, {"state": "the surface with 2 OiPr on its Zr atom and 2 F fewer", "formula": "Zr₃₂C₆H₁₄O₂F₁₂₆", "other_starts_relaxed_by_dft_lie_higher_by_eV": [0.02, 0.25, 0.32], "bonded_neighbours_Å": {"Zr25": "O170 1.87, O159 2.11, F119 2.06, F110 2.08, F124 2.11, F116 2.16, H163 2.31, C160 2.73"}, "bonds_that_tie_it_to_the_surface_Å": {"Zr25": [2.06, 2.08, 2.11, 2.16]}, "ligands'_bonds_to_metal_atoms_Å": ["OiPr: O159–Zr24 2.23, O159–Zr25 2.11, C160–Zr25 2.73", "OiPr: O170–Zr25 1.87"], "rise_from_its_starting_place_Å": 0.05, "bader_charges_e": {"Zr25": 2.75, "O159": -1.21, "O170": -1.16, "sum over the ligands": -1.07}, "gap_eV": {"r²SCAN+rVV10": 3.53, "HSE06-D3(BJ)": 4.65}, "band_edges_from_the_vacuum_eV": {"r²SCAN+rVV10": {"highest_filled": -7.79, "lowest_empty": -4.26}, "HSE06-D3(BJ)": {"highest_filled": -8.56, "lowest_empty": -3.92}}, "dipole_e_Å": 0.86, "positions_Å": "Zr24 13.86 15.64 17.97; Zr25 15.17 11.84 17.96; F110 17.14 11.19 18.15; F116 16.01 12.86 16.24; F119 13.27 11.92 17.17; F124 15.22 10.34 16.46; O159 14.94 13.81 18.66; C160 15.88 13.74 19.78; C161 15.15 13.86 21.10; C162 17.03 14.71 19.58; H163 16.33 12.72 19.76; H164 14.33 13.14 21.15; H165 14.75 14.86 21.23; H166 15.85 13.65 21.92; H167 16.69 15.74 19.67; H168 17.49 14.56 18.60; H169 17.80 14.54 20.33; O170 14.67 10.74 19.39; C171 14.61 9.69 20.37; C172 13.24 9.69 21.01; C173 15.73 9.91 21.37; H174 14.78 8.76 19.83; H175 13.06 10.64 21.52; H176 12.46 9.55 20.26; H177 13.17 8.88 21.73; H178 15.57 10.83 21.92; H179 15.75 9.08 22.08; H180 16.70 9.95 20.87"}, {"state": "iPrOH", "formula": "C₃H₈O", "bonded_neighbours_Å": {"H1": "O2 0.96"}, "bader_charges_e": {"H1": 0.55, "O2": -1.11}}, {"state": "HF", "formula": "HF", "bonded_neighbours_Å": {"H1": "F2 0.92"}, "bader_charges_e": {"H1": 0.72, "F2": -0.72}}, {"state": "the surface without its Zr atom and 4 F", "formula": "Zr₃₁F₁₂₄", "other_starts_relaxed_by_dft_lie_higher_by_eV": [0.0, 0.06, 0.11, 0.2], "bonded_neighbours_Å": {"F121": "Zr27 1.91", "F129": "Zr24 1.89", "F109": "Zr21 1.89", "Zr24": "F139 1.89, F129 1.89, F114 2.02, F115 2.12, F140 2.15, F120 2.17", "Zr21": "F109 1.89, F137 1.89, F138 2.05, F110 2.08, F112 2.13, F124 2.15", "Zr23": "F144 1.86, F111 2.04, F113 2.07, F116 2.07, F132 2.08, F123 2.09", "Zr26": "F89 2.03, F69 2.04, F120 2.05, F91 2.05, F67 2.09, F131 2.10, F128 2.11", "F116": "Zr23 2.07, Zr7 2.21"}, "gap_eV": {"r²SCAN+rVV10": 5.34, "HSE06-D3(BJ)": 6.87}, "dipole_e_Å": -0.05, "positions_Å": "Zr21 18.72 9.60 18.00; Zr23 11.12 11.19 16.97; Zr24 13.94 15.61 17.89; Zr26 16.74 14.57 15.05; F109 17.22 10.01 19.06; F116 12.07 10.85 15.17; F121 15.20 10.43 16.27; F129 13.27 13.93 18.42"}, {"state": "ZrF₂(OiPr)₂", "formula": "ZrC₆H₁₄O₂F₂", "bonded_neighbours_Å": {"Zr1": "O4 1.91, O15 1.91, F2 1.92, F3 1.92"}, "bader_charges_e": {"Zr1": 2.67, "F2": -0.72, "F3": -0.72, "O4": -1.24, "O15": -1.24}, "homo_lumo_gap_eV": {"r²SCAN+rVV10": 6.48, "HSE06-D3(BJ)": 7.17}, "positions_Å": "Zr1 8.65 8.08 7.57; F2 8.07 6.43 6.78; F3 8.16 9.57 6.45; O4 7.83 8.29 9.28; C5 7.44 8.47 10.63; C6 7.64 9.92 11.02; C7 8.23 7.52 11.52; H8 6.37 8.22 10.69; H9 7.09 10.58 10.34; H10 8.70 10.18 10.97; H11 7.29 10.10 12.04; H12 9.29 7.76 11.46; H13 8.08 6.49 11.20; H14 7.90 7.61 12.55; O15 10.56 8.05 7.74; C16 11.92 8.10 8.11; C17 12.04 8.02 9.62; C18 12.55 9.36 7.55; H19 12.41 7.22 7.67; H20 11.57 7.11 10.00; H21 11.55 8.88 10.08; H22 13.09 8.01 9.93; H23 12.08 10.24 7.98; H24 12.42 9.40 6.46; H25 13.62 9.39 7.77"}, {"state": "ZrF₄", "formula": "ZrF₄", "bonded_neighbours_Å": {"Zr1": "F5 1.90, F3 1.90, F2 1.90, F4 1.90"}, "bader_charges_e": {"Zr1": 2.75, "F5": -0.69}}]}, "run_times": ["r²SCAN+rVV10 relaxation in our DFT code, with the learned potential PET-MAD choosing the steps, 19 runs (155 to 180 atoms): 52 to 272 s each on 16 vCPUs (AMD EPYC, Intel Xeon).", "r²SCAN+rVV10 single point in our DFT code, with a search for lower electronic states, 19 runs (155 to 180 atoms): 105 to 415 s each on 16 vCPUs (AMD EPYC, Intel Xeon).", "search for low forms with the learned potential PET-MAD and D3(BJ), 5 runs (155 to 180 atoms): 1,749 to 3,431 s each on 16 vCPUs (Intel Xeon).", "search for low forms with the learned potential PET-MAD and D3(BJ), 3 runs (155 to 160 atoms): 2,904 to 3,748 s each on 32 vCPUs (AMD EPYC).", "rev-vdW-DF2 single point in our DFT code, with a search for lower electronic states, 5 runs (155 to 180 atoms): 51 to 151 s each on 16 vCPUs (AMD EPYC, Intel Xeon).", "RPBE single point in our DFT code, with a search for lower electronic states, 5 runs (155 to 180 atoms): 42 to 527 s each on 16 vCPUs (AMD EPYC, Intel Xeon).", "HSE06-D3(BJ) single point in our DFT code, with a search for lower electronic states, 2 runs (155 to 160 atoms): 21 to 23 s each on one H200.", "ωB97M-V single point in our DFT code, with a search for lower electronic states (160 atoms): 59 s on one H200.", "HSE06-D3(BJ) single point in our DFT code, with a search for lower electronic states (170 atoms): 1,933 s on 16 vCPUs (Intel Xeon).", "a run of our DFT code that needed more memory (170 atoms): 1,925 s on 16 vCPUs (Intel Xeon).", "ωB97M-V single point in our DFT code, with a search for lower electronic states, 4 runs (155 to 180 atoms): 62 to 79 s each on one H100.", "HSE06-D3(BJ) single point in our DFT code, with a search for lower electronic states, 2 runs (155 to 180 atoms): 22 to 26 s each on one H100.", "search for a molecule's low forms with the learned potential OrbMol-v2, 4 runs (2 to 25 atoms): 13 to 81 s each on 8 vCPUs (AMD EPYC, Intel Xeon).", "r²SCAN+rVV10 relaxation of a molecule in our DFT code, with the learned potential OrbMol-v2 choosing the steps, 4 runs (2 to 25 atoms): 12 to 63 s each on 16 vCPUs (AMD EPYC).", "r²SCAN+rVV10 single point of a molecule in our DFT code, with a search for lower electronic states, 3 runs (2 to 12 atoms): 32 to 44 s each on 8 vCPUs (AMD EPYC).", "rev-vdW-DF2 single point of a molecule in our DFT code, with a search for lower electronic states, 3 runs (2 to 12 atoms): 18 to 24 s each on 8 vCPUs (AMD EPYC).", "RPBE single point of a molecule in our DFT code, with a search for lower electronic states, 3 runs (2 to 12 atoms): 9 to 14 s each on 8 vCPUs (AMD EPYC).", "HSE06-D3(BJ) single point of a molecule in our DFT code, with a search for lower electronic states, 2 runs (2 to 12 atoms): 19 to 32 s each on 8 vCPUs (AMD EPYC).", "a run of our DFT code that needed more memory (12 atoms): 41 s on 8 vCPUs (AMD EPYC).", "ωB97M-V single point of a molecule in our DFT code, with a search for lower electronic states, 2 runs (5 to 12 atoms): 14 to 16 s each on one H200.", "ωB97M-V single point of a molecule in our DFT code, with a search for lower electronic states (2 atoms): 66 s on 8 vCPUs (AMD EPYC).", "r²SCAN+rVV10 single point of a molecule in our DFT code, with a search for lower electronic states (25 atoms): 55 s on 16 vCPUs (AMD EPYC).", "rev-vdW-DF2 single point of a molecule in our DFT code, with a search for lower electronic states (25 atoms): 47 s on 16 vCPUs (Intel Xeon).", "RPBE single point of a molecule in our DFT code, with a search for lower electronic states (25 atoms): 33 s on 16 vCPUs (AMD EPYC).", "HSE06-D3(BJ) single point of a molecule in our DFT code, with a search for lower electronic states (25 atoms): 91 s on 16 vCPUs (AMD EPYC).", "ωB97M-V single point of a molecule in our DFT code, with a search for lower electronic states (25 atoms): 281 s on 16 vCPUs (Intel Xeon).", "HSE06-D3(BJ) single point of a molecule in our DFT code, with a search for lower electronic states (5 atoms): 12 s on one H200.", "r²SCAN+rVV10 single point of the bulk crystal in our DFT code, with a search for lower electronic states (30 atoms): 18 s on 16 vCPUs (AMD EPYC).", "rev-vdW-DF2 single point of the bulk crystal in our DFT code, with a search for lower electronic states (30 atoms): 11 s on 16 vCPUs (AMD EPYC).", "RPBE single point of the bulk crystal in our DFT code, with a search for lower electronic states (30 atoms): 10 s on 16 vCPUs (AMD EPYC).", "HSE06-D3(BJ) single point of the bulk crystal in our DFT code, with a search for lower electronic states (30 atoms): 23 s on one H200.", "ωB97M-V single point of the bulk crystal in our DFT code, with a search for lower electronic states (30 atoms): 36 s on one H200."]}